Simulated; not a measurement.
{"step": "CHNH2* → CNH2* + H*", "face": "NiAl(110)", "about": "Part of a network of reactions for the thermal atomic layer deposition of NiAl on itself. The slab was cut from the crystal at rev-vdW-DF2's lattice (a = 2.881 Å), and is 6.2 Å thick, with its lowest 50% of atoms held and Al and Ni outermost. In rev-vdW-DF2 it had the lowest surface energy of 8 endings of 5 low-index faces that aren't polar, each in its smallest cell, at chemical potentials midway between those of the film's equilibria with its two neighbouring solids. In rev-vdW-DF2's tests of this slab with Cl, CO and an adatom, a finer k-mesh than the energies' moved an energy of adsorption by up to 0.02 eV (1.2%), a wider cell (where the site was the same) by 0.01 eV (1.1%), and more held layers by 0.04 eV (2.9%), where the percentages are of those energies' mean size.", "method": "Plane-wave PAW DFT in our DFT code. rev-vdW-DF2 made the structures and vibrations, from starts that learned potentials proposed, and r²SCAN+rVV10, optB88-vdW and RPBE are single points on those structures. optB88-vdW is close kin to rev-vdW-DF2, so their agreement shows little, and RPBE has no dispersion, so it binds large fragments too weakly. A star marks what is adsorbed. Each fragment is alone in its cell on a clean face, where a film that grows is crowded and rough. Energies are electronic, with no zero-point energy unless they say so. The slab is Al32Ni32, with its lowest 32 atoms held, in a cell of 0.94 nm² by 22.5 Å, with a dipole correction. Its k-mesh is 2×2 shifted for structures and 3×3 for energies, which are extrapolated from a Gaussian smearing of 0.2 eV. Each energy had a search for lower electronic states. rev-vdW-DF2's also tested for a magnet, and the other methods have spin only where it found one. Wavenumbers are with the slab held still, so by the reduced mass the stretch of a bond to one of its atoms is too low, by up to about half where that atom is much the lighter. Reactants and products are each at their lowest found, and apart, from runs that aren't among those timed here. Atoms count as bonded within 1.22 times the sum of their covalent radii plus 0.1 Å, and hollows of different stacking aren't told apart.", "search": "The learned potential PET-MAD began 18 scans and 40 guesses with the bonds half made, and refined the lowest, which it also tried at 24 other places. Another learned potential climbed from 32 copies of the lowest tops. DFT tried 2 of the lowest paths, and a lower one may exist. Moves between sites and conformers are taken to be faster than the step. One calculator jumped between all these structures, which is the likely cause of any warning on its trajectory's energy.", "known_errors": ["Against 15 barriers of small molecules on Ru, Rh, Ir and NiAl, derived from measurements (three are those of functionals that match molecular beams, one of them RPBE), the mean absolute error was 0.41 eV (46% of the mean size) in rev-vdW-DF2, 0.50 (55%) in r²SCAN+rVV10, 0.35 (39%) in optB88-vdW and 0.16 (18%) in RPBE. On average rev-vdW-DF2 put the 7 from the gas 0.56 eV (77%) too low, the 5 splittings on the surface 0.29 eV (31%) too low and the 3 recombinations 0.28 eV (22%) too high. In rev-vdW-DF2, 29 differences between them of over 0.2 eV (0.87 on average) were 58% off, and 86% had the right sign. So rev-vdW-DF2 missed our pass mark (0.2 eV and 25%, with differences under 50% off and 85% right in sign). RPBE met it. Trends between faces are barely tested. No measured case had a halogen, a precursor or a large ligand, or was on Mo or a silicide.", "A random 162 steps were searched again on PET-MAD alone, about three times as hard and from another seed. In rev-vdW-DF2 its top was over 0.1 eV lower (about 14% of a typical barrier) in 24, and that much higher in 11. Only 10 of the lower ones were converged saddles that lead to the products, and those were at most 0.5 eV lower.", "As a test of the program alone, VASP made r²SCAN+rVV10 single points on the same structures for 1099 steps of smaller fragments without spin. Its barriers differed from our DFT code's by a mean 0.004 eV (0.6% of their mean size), and by at most 0.03."], "outcome": "The top is a saddle that was converged on DFT's forces, with a negative curvature along its mode. DFT relaxations from its two sides gave the structures before and after it. Those could stop at 0.05 eV/Å, so either may be a shelf and no true minimum.", "top_above_the_reactants_eV": {"rev-vdW-DF2": 0.91, "r²SCAN+rVV10": 0.87, "optB88-vdW": 1.05, "RPBE": 0.81, "range": "0.24 eV, 26% of their mean size (0.18 eV without RPBE)"}, "reaction_energy_eV": {"rev-vdW-DF2": 0.14, "r²SCAN+rVV10": 0.04, "optB88-vdW": 0.27, "RPBE": 0.06, "range": "0.23 eV, 180% of their mean size (0.23 eV without RPBE)", "signs": "agree"}, "rates": {"about": "By transition-state theory, at kT/h over the highest in free energy of the top and the two sides, with no tunnelling, diffusion or count of equivalent paths. Where two fragments meet, a constant is per site, and is to be multiplied by both coverages. The adsorbate's atoms vibrate harmonically on a rigid slab, with imaginary modes and those under 50 cm⁻¹ raised to that, which understates the entropy of what is loosely bound.", "°C": [200, 300, 400], "forward": {"rev-vdW-DF2_zero_point_change_to_the_top_eV": -0.18, "rev-vdW-DF2_prefactor_over_the_top_at_300_°C_per_s": "6.8e+13", "log10_rate_constant_per_s": {"rev-vdW-DF2": [6.0, 7.5, 8.5], "r²SCAN+rVV10": [6.4, 7.8, 8.8], "optB88-vdW": [4.4, 6.2, 7.4], "RPBE": [7.0, 8.4, 9.3], "range": [2.6, 2.2, 1.9], "range_without_RPBE": [2.0, 1.6, 1.4]}}, "backward": {"rev-vdW-DF2_zero_point_change_to_the_top_eV": 0.0, "rev-vdW-DF2_prefactor_over_the_top_at_300_°C_per_s": "1.1e+13", "log10_rate_constant_per_s": {"rev-vdW-DF2": [4.8, 6.3, 7.3], "r²SCAN+rVV10": [4.2, 5.8, 6.9], "optB88-vdW": [4.7, 6.2, 7.2], "RPBE": [5.1, 6.6, 7.6], "range": [0.9, 0.8, 0.7], "range_without_RPBE": [0.6, 0.5, 0.4]}}}, "in_rev-vdW-DF2": {"apart": {"CHNH2*": "C to 1 Al and 1 Ni; N to 1 Al", "CNH2*": "C to 2 Al and 2 Ni", "H*": "H to 1 Al and 2 Ni"}, "along_the_path": {"before": {"eV_against_the_top_on_the_structures_mesh": -0.63, "parting_C1–H2_Å": 1.1, "bonded": "C to 1 Ni"}, "top": {"eV_against_the_top_on_the_structures_mesh": 0.0, "parting_C1–H2_Å": 1.55, "bonded": "C to 1 Al and 2 Ni; H to 1 Ni"}, "after": {"eV_against_the_top_on_the_structures_mesh": -0.77, "parting_C1–H2_Å": 3.03, "bonded": "C to 2 Al and 2 Ni; H to 1 Al and 2 Ni"}}, "at_the_top": {"bonds_to_the_slab_Å": {"C1–Ni(s)": [1.9, 1.93], "C1–Al(s)": [2.31], "H2–Ni(s)": [1.5]}, "own_bonds_Å": {"C1–N3": 1.36, "N3–H4": 1.02, "N3–H5": 1.02}, "bader_charge_e": -0.61, "bader_charges_e": {"C1": -0.22, "H2": -0.08, "N3": -1.11, "H4": 0.4, "H5": 0.39}, "work_function_eV": {"clean": 4.89, "with_it": 3.96}, "d_band_centre_of_the_bonded_atoms_when_clean_eV": -1.53, "largest_move_of_a_slab_atom_Å": 0.24, "wavenumbers_cm-1": "702i 93 193 285 328 342 373 469 543 1109 1242 1573 1945 3397 3523", "structure_Å": "C1 0.00 0.00 1.24; H2 -1.37 -0.70 1.44; N3 0.25 0.08 2.57; H4 0.91 0.78 2.92; H5 -0.11 -0.59 3.24; Al(s) 1.56 -1.13 -0.03; Ni(s) 0.61 1.25 -0.06; Ni(s) -1.00 -1.15 0.05"}}, "run_times": ["a search for a fragment's poses with the learned potential PET-MAD (69 atoms): 108 s on 16 vCPUs (AMD EPYC).", "a search for a step's saddles with the learned potential PET-MAD (69 atoms): 619 s on 16 vCPUs (AMD EPYC).", "rev-vdW-DF2 search for a saddle and its ends in our DFT code, with the learned potential PET-MAD choosing the steps (69 atoms): 587 s on 16 vCPUs (AMD EPYC).", "rev-vdW-DF2 relaxation of a slab in our DFT code (64 atoms): 23 s on 16 vCPUs (AMD EPYC).", "rev-vdW-DF2 single point on a slab in our DFT code, with a search for lower electronic states, 3 runs (64 to 69 atoms): 11 to 148 s each on 16 vCPUs (AMD EPYC).", "r²SCAN+rVV10 single point on a slab in our DFT code, with a search for lower electronic states, 2 runs (64 to 69 atoms): 71 to 73 s each on 16 vCPUs (AMD EPYC).", "optB88-vdW single point on a slab in our DFT code, with a search for lower electronic states, 2 runs (64 to 69 atoms): 18 to 31 s each on 16 vCPUs (AMD EPYC).", "RPBE single point on a slab in our DFT code, with a search for lower electronic states, 2 runs (64 to 69 atoms): 17 to 31 s each on 16 vCPUs (AMD EPYC).", "searches for saddles and their ends with a learned potential, and not DFT (69 atoms): 13 s on one shared H100.", "rev-vdW-DF2 force constants of an adsorbate by finite differences in our DFT code (69 atoms): 273 s on 16 vCPUs (AMD EPYC)."]}